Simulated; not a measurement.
{"formula": "Sr2Pt3ZnSi4", "space_group": "P-4m2", "property": "plasma frequency and Fermi velocity", "method": {"name": "r²SCAN", "program": "The DFT code and BoltzTraP2 26.3.1", "known_error": "In our tests on 28 metals, its plasma frequencies missed the measured ones by 13% in the median and were mostly too high, most of all in the magnets Fe and FeSn, at 1.7 and 2.6 times the measured."}, "notes": ["BoltzTraP2 interpolated the bands from 680 irreducible k-points. The sums over the Fermi surface are at 300 K, without spin–orbit coupling. The plasma frequency is Drude's, unscreened. All electrons are taken to have one mean free path λ, which isn't calculated. Correlations that make electrons heavier are left out."], "values": {"plasma_frequency_eV": 4.96, "rms_fermi_velocity_1e5_m_per_s": 6.87, "resistivity_times_mean_free_path_1e-16_ohm_m2": 14.2, "lowest_plasma_frequency_eV": 3.4, "highest_plasma_frequency_eV": 5.58, "resistivity_times_mean_free_path_along_best_axis_1e-16_ohm_m2": 11.5, "resistivity_times_mean_free_path_along_worst_axis_1e-16_ohm_m2": 27.6}, "structure": {"cell": {"a": 4.281, "c": 10.04}, "sites": [["Sr", "2g", 0, 0.5, 0.251], ["Pt", "1a", 0, 0, 0], ["Pt", "2g", 0, 0.5, 0.6188], ["Zn", "1b", 0.5, 0.5, 0], ["Si", "1c", 0.5, 0.5, 0.5], ["Si", "1d", 0, 0, 0.5], ["Si", "2g", 0, 0.5, 0.8655]], "relaxed_in": "r²SCAN", "starting_structure": "a calculated one from the Alexandria database"}, "ground_state": {"method": "r²SCAN", "program": "dft", "energy_above_hull_meV_per_atom": 9, "magnetic_order": "none"}, "notes_on_the_results": {"notes": ["The plasma frequency is 5.58 eV in the ab plane and 3.40 along c, with a root mean square of 4.96. On their own k-mesh, these sums have 0.37 states per eV and atom at the Fermi level.", "The resistivity times λ is 11.5 × 10⁻¹⁶ Ω m² in the ab plane and 27.6 along c, with a harmonic mean of 14.2."]}, "run_times": {"this_property": ["r²SCAN single point with band energies (10 atoms, 256 k-points, bands at 50 k-points): 28 s on 4 vCPUs (AMD EPYC).", "r²SCAN single point with band energies, 6 runs (10 atoms, 256 k-points): from 15 s (bands at 126 k-points) to 30 s (bands at 320 k-points) on 16 vCPUs (AMD EPYC), summing to 2.3 min.", "BoltzTraP2, band interpolation and Boltzmann transport, 4 runs (10 atoms, 6 bands): from 5 s (50 irreducible k-points) to 9 s (680 irreducible k-points) on 4 vCPUs (Intel Xeon), summing to 27 s.", "Together these used 40 vCPU-minutes."]}}